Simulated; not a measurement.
{"formula": "Na2NiVS4", "space_group": "P-1", "property": "relaxed structure and formation energy", "method": {"name": "r²SCAN", "program": "dft", "known_error": "On compounds other than oxides and halides in our tests, it missed measured formation enthalpies by 0.06 eV per atom and volumes by 1.6% on average. Its competing phases and elements may have used any of our builds. Put on one zero, their energies agreed within 0.13 meV per atom in nine of ten, but about one magnetic run in fifty ended in another state."}, "notes": ["A learned potential took the relaxation's first steps, and DFT finished it. No distortion of lower symmetry was looked for, except any that an order of spins or orbitals brings, so the crystal may be unstable against one.", "The hull is built from a list of measured and predicted phases of these elements, in the same method. Most of those were relaxed by a learned potential and then loosely by DFT, which in a few left the potential's cell as it was.", "In our tests the cohesive energies of 22 transition metals missed by 0.4 eV per atom on average, and a compound carries its elements' errors in proportion.", "A label such as Na1 counts that element's sites, in the structure's order.", "Our list of phases has no other structure of this formula, so none was compared.", "r²SCAN's large moments can open a gap in a chalcogenide or pnictide of Fe, Co or Ni that is really a metal, as FeSe is, though a real gap may also be over twice as wide.", "r²SCAN can choose the wrong magnetic order, or give one to a crystal that really has none."], "values": {"formation_energy_eV_per_atom": -1.051, "energy_above_hull_meV_per_atom": 27, "cohesive_energy_eV_per_atom": 3.96, "band_gap_eV": 0.42, "gap_is_direct": false, "least_direct_gap_eV": 0.47, "density_g_per_cm3": 2.74, "volume_Å3_per_atom": 21.49, "magnetic_order": "antiferromagnetic", "kind_of_order_is_decided_in_this_method": true, "net_moment_μB_per_formula_unit": 0.0, "dimensions_of_bonding": 3, "is_polar": false, "nearest_neighbours_Å": {"V–S": 2.15, "Ni–S": 2.22, "Na–S": 2.82}, "neighbours": {"Na1": "5 S at 2.82 to 3.10 Å [1 more S at 3.39 Å]", "Na2": "7 S at 2.90 to 3.52 Å, 1 Ni at 3.41 Å, 1 V at 3.45 Å and 2 Na at 3.52 and 3.58 Å [1 more S at 3.64 Å]", "Ni": "4 S (1 at 2.22, 1 at 2.23 and 2 at 2.25 Å) and 2 V at 2.64 and 2.73 Å [NiS₄ tetrahedron, angles 101 to 115°]", "V": "4 S (1 at 2.15, 1 at 2.16 and 2 at 2.18 Å) and 2 Ni at 2.64 and 2.73 Å [VS₄ tetrahedron, angles 106 to 112°]", "S1": "1 V at 2.18 Å, 1 Ni at 2.25 Å (V–S–Ni 73°) and 4 Na (1 at 2.93, 2 at 3.01 and 1 at 3.15 Å)", "S2": "1 V at 2.16 Å, 1 Ni at 2.23 Å (V–S–Ni 77°) and 2 Na at 2.90 Å", "S3": "1 V at 2.18 Å, 1 Ni at 2.25 Å (V–S–Ni 76°) and 3 Na (1 at 2.82, 1 at 3.06 and 1 at 3.52 Å)", "S4": "1 V at 2.15 Å, 1 Ni at 2.22 Å (V–S–Ni 74°) and 3 Na (1 at 2.91, 1 at 3.10 and 1 at 3.12 Å)"}, "shortest_distances_of_other_pairs_Å": {"Na–Ni": 3.3}, "lowest_mixture_of_other_formulas": [{"formula": "Na3VS4", "space_group": "P-42_1c", "share_of_atoms": 0.5, "formation_energy_eV_per_atom": -1.249, "structure_is_from": "the Materials Project"}, {"formula": "NiS", "space_group": "P6_3/mmc", "share_of_atoms": 0.25, "formation_energy_eV_per_atom": -0.486}, {"formula": "NaVS2", "space_group": "R-3m", "share_of_atoms": 0.25, "formation_energy_eV_per_atom": -1.327, "structure_is_from": "the Materials Project"}], "energy_above_that_mixture_meV_per_atom": 27}, "structure": {"cell": {"a": 5.368, "b": 6.265, "c": 10.799, "alpha": 89.83, "beta": 82.6, "gamma": 72.83}, "sites": [["Na", "2i", 0.0231, 0.2544, 0.1321], ["Na", "2i", 0.3912, 0.8062, 0.5988], ["Ni", "2i", 0.0507, 0.7233, 0.26], ["V", "2i", 0.4592, 0.27, 0.745], ["S", "2i", 0.1946, 0.9852, 0.345], ["S", "2i", 0.2099, 0.4137, 0.6051], ["S", "2i", 0.2207, 0.1282, 0.8802], ["S", "2i", 0.4174, 0.4717, 0.1726]], "relaxed_in": "r²SCAN", "before_relaxation": {"source": "a calculated one, made by putting other elements into a structure from the Materials Project or the Crystallography Open Database and relaxing it with the learned potential PET-OMat", "space_group": "Fddd", "origin_choice": 2, "cell": {"a": 5.284, "b": 12.103, "c": 21.175}, "sites": [["Na", "16g", 0.125, 0.125, 0.4432], ["Ni", "8a", 0.125, 0.125, 0.125], ["V", "8b", 0.125, 0.125, 0.625], ["S", "32h", 0.1175, 0.2695, 0.9325]]}}, "notes_on_the_results": {"notes": ["The crystal's relaxation began in space group Fddd with 16 atoms in the primitive cell, and didn't keep that symmetry.", "Through its 5 S, Na1 shares a face with 1 Na, edges with 2 Na and 1 Ni, and corners with 4 Na (Na–S–Na 126 to 166°), 3 Ni and 5 V. Through its 7 S, Na2 shares a face with 1 Na, edges with 4 Na, 1 Ni and 3 V, and corners with 4 Na, 5 Ni and 1 V. Through its 4 S, Ni shares edges with 2 Na and 2 V, and corners with 8 Na. Through its 4 S, V shares edges with 3 Na and 2 Ni, and corners with 6 Na.", "The formation energy is relative to bcc Na, ferromagnetic fcc Ni, bcc V and orthorhombic S₈.", "The band gap is indirect, from the zone-boundary point k = (0.5, 0.5, 0) to a point near k = (−0.2, 0.39, 0.07). The least direct gap lies at the zone-boundary point k = (0.5, 0.5, 0). Here k is in the reciprocal axes of the conventional cell."]}, "run_times": {"relaxation_and_ground_state": ["The learned potential PET-OMat, first guess at the structure, which DFT may not use (16 atoms): 9 s on 4 vCPUs (Intel Xeon).", "r²SCAN single point, 5 runs (16 atoms): from 15 s (40 k-points, light settings) to 39 s (40 k-points, spin-polarised, light settings) on 4 vCPUs (Intel Xeon), summing to 2.3 min.", "r²SCAN single point, 13 runs (spin-polarised): from 10 s (32 atoms, 24 k-points, light settings) to 2.5 min (32 atoms, 80 k-points) on 16 vCPUs (Intel Xeon), summing to 11 min.", "r²SCAN relaxation, 3 runs (spin-polarised): from 25 s (16 atoms, 81 k-points, 8 steps) to 4.7 min (32 atoms, 36 k-points, 14 steps) on 16 vCPUs (Intel Xeon), summing to 5.7 min.", "r²SCAN single point with band energies, 3 runs (16 atoms, 120 k-points, spin-polarised): from 53 s (bands at 30 k-points) to 2.1 min (bands at 228 k-points) on 16 vCPUs (Intel Xeon), summing to 4.2 min.", "Together these used 5.8 vCPU-hours."]}}